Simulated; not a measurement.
{"formula": "CsPrS2", "space_group": "P6_3/mmc", "property": "band gap", "method": {"name": "HSE06, without phonons or spin–orbit coupling", "program": "our DFT code", "known_error": "In our tests on six semiconductors with 4f electrons in the core, HSE06's gap was narrower than the measured one, mostly an edge of absorption, by 0.35 eV on average and by up to 0.6."}, "notes": ["Real 4f levels can lie within the gap, and absorb light below it.", "The remaining notes are on the crystal's structure and ground state.", "Pr is calculated as trivalent, with its 4f electrons held in the core, so their moment and levels are left out. Its PAW file is pslibrary's, regenerated with an added f projector that was set by agreement with VASP."], "structure": {"cell": {"a": 4.24, "c": 16.103}, "sites": [["Cs", "2c", "1/3", "2/3", 0.25], ["Pr", "2a", 0, 0, 0], ["S", "4f", "1/3", "2/3", 0.5953]], "relaxed_in": "r²SCAN+rVV10", "starting_structure": "a calculated one from the Materials Project"}, "values": {"band_gap_eV": 3.08, "gap_type": "indirect", "valence_top_at": "Γ", "conduction_bottom_at": "M", "least_direct_gap_eV": 3.46, "least_direct_gap_at": "M"}, "ground_state": {"method": "r²SCAN+rVV10", "program": "our DFT code", "energy_above_hull_meV_per_atom": 0, "band_gap_eV": 2.49, "magnetic_order_without_4f_moments": "none"}, "run_times": {"this_property": ["Our DFT code, HSE06 single point with band energies (8 atoms, 54 k-points, bands at 2 k-points): 51 s on 16 vCPUs (AMD EPYC)."]}}